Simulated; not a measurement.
{"material": "amorphous Si₁₅Te₅₀S₃₅", "nominal_atomic_percent": {"S": 35.0, "Si": 15.0, "Te": 50.0}, "how_its_cells_were_made": "A learned potential (a NEP) cooled 6 melts of about 100 atoms (starting temperature 1200 K) at 0.7 K/ps, under 0.3 GPa, and another, PET-MAD, annealed them. VASP, in r²SCAN+rVV10 without spin, then relaxed each glass's atoms and volume at 0 K. The melts were cooled under a load, which was chosen to bring six trial glasses near their measured densities. So fast a quench leaves more disorder than a real glass has, and the composition may really crystallise or unmix.", "caution": "Some of these results are doubtful; see the notes after them.", "cell": "Number 3 of 5. One cell's values scatter about the glass's.", "atoms_in_the_cell": {"S": 35, "Si": 15, "Te": 50}, "structure": {"method": "A learned potential's quench, last relaxed in r²SCAN+rVV10 by our DFT code.", "cubic_cell_side_angstrom": 14.821, "positions_angstrom": {"S": [[4.34, 7.6, 4.59], [10.65, 12.83, 2.54], [2.37, 6.57, 2.24], [10.62, 4.01, 3.75], [10.03, 2.6, 12.97], [3.14, 13.83, 4.29], [10.13, 14.05, 13.64], [10.97, 5.38, 0.16], [1.9, 8.87, 7.87], [4.51, 6.01, 13.74], [1.0, 9.03, 4.49], [9.38, 10.06, 3.52], [8.33, 3.72, 1.08], [7.89, 6.88, 14.35], [10.09, 10.21, 0.11], [12.87, 10.12, 2.43], [13.51, 7.95, 7.09], [10.33, 6.85, 5.93], [5.28, 8.57, 1.27], [7.37, 11.82, 1.15], [12.94, 8.76, 14.01], [14.13, 3.81, 3.09], [5.65, 5.42, 2.0], [3.42, 2.13, 2.48], [1.35, 1.83, 5.21], [12.68, 1.49, 4.86], [9.01, 6.88, 2.74], [1.36, 6.05, 5.69], [12.93, 12.26, 14.61], [0.42, 0.46, 2.4], [11.82, 10.71, 5.56], [13.27, 1.05, 13.25], [12.62, 6.84, 3.67], [12.98, 4.6, 6.38], [11.3, 1.8, 1.04]], "Si": [[4.44, 7.08, 2.55], [2.22, 7.31, 4.23], [12.56, 3.6, 4.53], [0.76, 8.02, 6.41], [11.23, 1.04, 13.84], [9.02, 5.73, 0.95], [12.19, 10.32, 0.42], [9.25, 11.34, 1.78], [5.9, 6.74, 0.32], [10.6, 6.15, 3.93], [2.23, 0.76, 3.57], [12.48, 6.62, 5.8], [11.26, 11.04, 3.55], [10.2, 3.36, 0.12], [14.53, 1.85, 3.84]], "Te": [[13.75, 12.03, 6.28], [6.92, 0.37, 10.06], [6.71, 0.42, 14.09], [8.98, 12.75, 6.52], [1.01, 11.67, 13.93], [13.71, 10.61, 10.52], [4.76, 7.17, 11.48], [4.73, 12.97, 13.7], [2.82, 11.75, 7.51], [6.09, 12.54, 10.11], [9.64, 0.05, 10.33], [10.59, 7.21, 11.83], [6.99, 11.77, 12.64], [3.88, 14.34, 7.87], [4.17, 4.53, 9.26], [3.78, 12.92, 2.06], [4.9, 11.13, 5.83], [3.42, 10.38, 13.4], [1.49, 5.43, 9.38], [2.69, 1.94, 14.37], [10.42, 4.35, 8.96], [0.51, 5.76, 13.53], [8.01, 4.24, 10.27], [8.32, 2.88, 6.85], [3.2, 10.51, 10.56], [0.18, 7.95, 0.29], [13.15, 0.2, 10.94], [1.22, 12.43, 10.61], [1.41, 1.09, 8.31], [6.71, 14.5, 2.1], [1.53, 2.82, 12.05], [5.28, 2.77, 14.0], [6.9, 14.25, 5.4], [1.6, 11.13, 1.76], [8.84, 10.39, 9.77], [5.32, 7.5, 8.41], [12.23, 5.12, 10.97], [11.73, 12.47, 12.53], [1.64, 7.29, 11.38], [6.77, 9.88, 7.52], [11.1, 8.89, 9.7], [4.29, 3.48, 6.7], [7.59, 7.02, 10.13], [10.37, 0.0, 7.63], [12.54, 12.45, 8.68], [5.73, 2.0, 3.42], [6.58, 4.8, 5.94], [13.74, 2.44, 9.4], [2.67, 0.64, 10.72], [8.62, 1.41, 4.51]]}}, "density": {"method": "The volume that VASP's r²SCAN+rVV10 gave after the learned potential's quench.", "known_error": "It was about 4% under the measured density in 32 chalcogenide glasses and films.", "g_per_cm3": 4.04}, "thermal_conductivity": {"method": "Calculated by the harmonic theory of Allen and Feldman, in r²SCAN+rVV10 without spin, by our plane-wave PAW DFT code. That relaxed the cell's atoms again at its volume, to 0.003 eV/Å, and found its force constants by perturbation theory, at 300 eV and Γ. They were interpolated to 4×4×4 wavevectors. The long-ranged forces of the Born charges are left out in this cell, where the filled and empty levels at that k-point, which may be a defect's, lie within 0.5 eV, and the levels there are smeared by 0.05 eV. A mode's diffusivity sums its couplings to the others by the heat flux, and we gave that sum's delta function a Gaussian's standard deviation of 0.44 meV, which is four spacings of the lower half of the modes. The modes have Bose–Einstein statistics, and the structure is frozen at every temperature. Anharmonicity, the long free paths of sound waves, any electrons' heat and a film's interfaces are left out.", "known_error": "It usually reads low, and it failed its check on changes. For about 35 chalcogenide glasses and films at room temperature, it gave a median of about 0.75 of the measured value, and 0.6 to 1.15 for eight in ten. Most bulk selenides read about 0.7, as did Ge₂Sb₂Te₅, the best-measured film, while one laboratory's films and two Te-rich glasses mostly read high. It followed the changes among bulk Ge–Ga–Se glasses, but among like tellurides it did worse than assuming none. Other temperatures are unchecked, and many such glasses soften or crystallise below 600 K.", "cautions": ["Some of these results are doubtful; see the notes after them."], "at_300_k_w_per_m_k": 0.132, "along_x_y_and_z_at_300_k_w_per_m_k": [0.154, 0.121, 0.121], "by_temperature_w_per_m_k": {"100 K": 0.119, "150 K": 0.125, "200 K": 0.129, "250 K": 0.131, "300 K": 0.132, "400 K": 0.133, "500 K": 0.134, "600 K": 0.134}, "notes_on_the_results": {"cautions": ["In this cell, some interpolated modes away from Γ are imaginary, and are left out."]}}, "notes_on_the_results": {"caution": ["Some or all of this glass's cells have partly unmixed, into domains about as wide as a cell. So the values can depend on the cell's size, and needn't be a uniform glass's. "], "remarks": ["One melt gave no relaxation. The relaxation stalled."]}, "run_times": ["r²SCAN+rVV10 relaxation, perturbation theory and Allen–Feldman sums in our DFT code (100 atoms): 747 s on 16 vCPUs (AMD EPYC)."]}